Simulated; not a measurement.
{"property": "core-level binding energies and their shifts (XPS)", "surface": "bare β-Si₃N₄(0001)", "species": "B2H6 (diborane), adsorbed whole. 1 of its H is bonded to 1 Si of the surface.", "structure_from": "r²SCAN+rVV10 in our DFT code relaxed it, after a search with a learned potential. It's the lowest structure found in which the adsorbate stays whole, but the search also met a lower product of a reaction. In that functional it lies at -0.83 eV from the clean slab and the free adsorbate.", "series": ["Core levels after adsorption of B2H6 on β-Si₃N₄(0001), changing how the surface is ended"], "slab": "The slab was cut from the bulk crystal, with five atomic planes. Its lowest layers are held at the bulk's places, and their cut bonds are capped with H. Its top was annealed with the learned potential PET-MAD-S 1.6, and r²SCAN+rVV10 then chose among several forms. Here its cell has 45 Si, 60 N, 24 H and 2 B in all, on 1.50 nm², which makes 0.67 of the added species per nm². This is the cleaved face, whose threefold Si and twofold N atoms have states in the gap. The crystal's own narrow channels run straight through the slab, to its held back. The clean face is metastable, as a rearranged form of a slab of 123 atoms lies about 1.5 eV lower in r²SCAN+rVV10.", "definition": "A binding energy is the energy that takes one electron out of that atom's core shell, with the other electrons relaxed and the nuclei held, as in the main line of an X-ray photoelectron spectrum (XPS). It counts from the clean face's vacuum level, with the substrate's own lines held where they are on the clean face, as spectra are aligned in practice. A measured spectrum counts from the sample's Fermi level, and so lies several eV lower, so it's the distances between the lines here, the substrate's included, that compare with one. A shift is this line less the other, so that a positive one is a higher binding energy. Its initial-state part is the change in the depth of the shell's Kohn–Sham level without a hole, and its final-state part is the rest, which is negative where the hole is better screened. Satellites, multiplets and vibrations are left out.", "method": "Plane-wave PAW DFT in VASP 6.6.1, in r²SCAN, HSE06 and PBEsol, all on that one structure, with a cutoff of 450 eV, real-space projectors, Gaussian smearing of 0.05 eV, the Γ point, and the Coulomb kernel cut off across the vacuum. The PAW files are Si_GW, N_GW, H and B. Each energy is the difference of two self-consistent total energies, with and without the hole (ΔSCF). The hole is spherical and has no spin, and the rest of the core is frozen. The runs have no spin. The electron leaves the slab. Our own classical correction turns the thin slab, with a hole in every cell, into a thick solid with one hole. It treats the hole as a charge in a layered dielectric (after Komsa and Pasquarello, Phys. Rev. Lett. 110, 095505, 2013), whose permittivity is the slab's own answer to a field in r²SCAN. With a hole the bands' fillings are held, with few or no empty bands, so VASP's warnings of too few bands and of their order are expected. The energy is minimised until a step gains under 3 meV, or for at most 16 steps (twice, if those still gain over 30), in PBEsol from the ground state's orbitals, and then in each other functional from the last one's. That aims at the state which grows out of the ground state, though where the hole pulls an empty level down, electrons can drift into it. Charges are Bader's, from critic2, and count the hole's own. They're only a rough guide to a shift, since a hole makes its atom's basin swell, and the border between two atoms of one element moves easily. So a species' gain of Bader electrons overstates what the hole draws from the slab, most of all where its atom is bonded to the surface. A bond here is a distance within about 0.4 Å of the sum of two covalent radii.", "scale": "The calculation gives only differences, so each functional is made to match one measured line of each element, which no shift depends on: B 1s at 199.98 eV in BCl3 gas (as given by Beach, 1985); Si 2p3/2 at 107.1 eV in SiH4 gas (our estimate from the 107.3 eV that Ozaki et al., 2016 give for Si 2p, which we take for the doublet's centre); N 1s at 405.52 eV in NH3 gas (as given by Jana and Herbert, 2023).", "known_errors": "Our lab check was on OH, water and small molecules on oxides, half of them on TiO₂. r²SCAN missed 14 measured shifts between two lines of one element in one sample by 0.30 eV on average, or 11% of their mean size (HSE06 by 0.31 eV and PBEsol by 0.29 eV), and by 1.1 at most, and had the right sign in 14 of the 14 of 0.2 eV or more. It missed 4 distances between lines of unlike elements by 0.34 eV on average, or 0.16% (HSE06 by 0.26 eV and PBEsol by 0.53 eV), and by 0.5 at most. That met our own marks. It had no case like this one, with such a species on this sort of substrate, so these values' errors may be larger. On the molecules by which we chose the PAW files, r²SCAN's shifts differed on average from those of all-electron PySCF, whose whole core relaxes, by 0.10 eV for B (3%; 5 molecules; 0.12 eV in the final-state part alone), 0.18 eV for Si (7%; 6 molecules; 0.11 eV in the final-state part alone) and 0.04 eV for N (1%; 8 molecules; 0.02 eV in the final-state part alone). In tests on a few insulators and semiconductors, a line moved by 0.03 eV on average and 0.16 at most with the holes twice as far apart, at the same coverage (21 holes, in PBEsol); by 0.03 eV on average and 0.10 at most with a thicker slab (9 holes, in PBEsol); by 0.01 eV on average and 0.08 at most with a finer k-mesh (15 holes, in PBEsol); by 0.03 eV on average and 0.13 at most with a cutoff of 600 eV and exact projectors (9 holes, in r²SCAN). Between our thin slabs of one compound, the distance of the substrate's own lines from each other varies by up to about 0.4 eV (0.7 in SrTiO₃). No shift of a surface species from a free molecule was checked against measurements, and such a one also has the error of the face's vacuum level. The lines are for this coverage, and include the field of the species in the other cells. In three PBEsol tests outside metals, a quarter of the coverage moved a line by 0.14 to 0.37 eV, or 14 to 27% of the species' change to the vacuum level. A line also depends on its structure: bonds 0.02 Å shorter moved one molecule's Hf 4f by 0.22 eV.", "substrate": {"about": "Its own lines are of a hole on one atom near the clean slab's middle, which is only 3 Å under its outermost atoms, moved by their initial-state shifts to the mean of that element's atoms there.", "binding_energy_eV": {"Si 2p3/2": {"r²SCAN": 106.81, "HSE06": 106.81, "PBEsol": 106.73}, "N 1s": {"r²SCAN": 402.64, "HSE06": 402.66, "PBEsol": 402.81}}, "standard_deviation_of_those_atoms'_levels_in_r²SCAN_eV": {"Si": 0.15, "N": 0.25}, "electronic_permittivity_in_the_slab's_middle_in_r²SCAN": 4.3, "change_of_the_vacuum_level_from_the_clean_face's_in_r²SCAN_eV": -0.43}, "lines": [{"line": "B 1s", "atom": "B1", "which_is": "B in B2H6, bonded to 4 H and B", "atoms_like_it_with_itself": 1, "bond_lengths_ang": {"H": [1.18, 1.19, 1.32, 1.33], "B": [1.72]}, "height_over_the_clean_face's_outermost_heavy_atom_ang": 2.9, "binding_energy_eV": {"r²SCAN": 196.07, "HSE06": 195.99, "PBEsol": 196.15}, "shifts": [{"from": "free B2H6's B bonded to 4 H and B", "eV": {"r²SCAN": -0.74, "HSE06": -0.65, "PBEsol": -0.86}, "initial-state_part_in_r²SCAN_eV": 0.84, "final-state_part_in_r²SCAN_eV": -1.58}], "in_r²SCAN": {"bader_charge_without_and_with_the_hole_e": [1.81, -0.14], "species'_gain_of_bader_electrons_with_the_hole": 0.28, "correction_for_the_hole's_images_already_included_eV": 2.25}}, {"line": "B 1s", "atom": "B2", "which_is": "B in B2H6, bonded to 4 H and B", "atoms_like_it_with_itself": 1, "bond_lengths_ang": {"H": [1.18, 1.24, 1.3, 1.32], "B": [1.72]}, "height_over_the_clean_face's_outermost_heavy_atom_ang": 1.8, "binding_energy_eV": {"r²SCAN": 196.89, "HSE06": 196.84, "PBEsol": 196.96}, "shifts": [{"from": "free B2H6's B bonded to 4 H and B", "eV": {"r²SCAN": 0.09, "HSE06": 0.19, "PBEsol": -0.05}, "initial-state_part_in_r²SCAN_eV": 2.06, "final-state_part_in_r²SCAN_eV": -1.97}], "in_r²SCAN": {"bader_charge_without_and_with_the_hole_e": [1.84, -0.04], "species'_gain_of_bader_electrons_with_the_hole": 0.28, "correction_for_the_hole's_images_already_included_eV": 2.13}}, {"line": "Si 2p3/2", "atom": "Si3", "which_is": "surface Si bonded to 3 N and H", "atoms_like_it_with_itself": 1, "bond_lengths_ang": {"N": [1.61, 1.72, 1.77], "H": [1.7]}, "height_over_the_clean_face's_outermost_heavy_atom_ang": -0.4, "binding_energy_eV": {"r²SCAN": 107.15, "HSE06": 107.25, "PBEsol": 107.04}, "shifts": [{"from": "the substrate's own line", "eV": {"r²SCAN": 0.34, "HSE06": 0.44, "PBEsol": 0.32}, "initial-state_part_in_r²SCAN_eV": 0.4, "final-state_part_in_r²SCAN_eV": -0.06}], "in_r²SCAN": {"bader_charge_without_and_with_the_hole_e": [2.97, 2.74], "correction_for_the_hole's_images_already_included_eV": 1.88}}], "agreement_of_the_functionals": {"shifts_whose_sign_they_agree_on": 2, "shifts_whose_sign_they_disagree_on": 0, "other_shifts_within_0.1_eV_of_zero_in_one_or_more": 1, "their_mean_span": "0.19 eV, or 49% of the shifts' mean size"}, "clean_face's_top_atoms'_binding_energies_in_r²SCAN_eV": ["Si bonded to 3 N, 0.5 Å deep: 107.24", "Si bonded to 4 N, 1.6 Å deep: 106.64"], "structure": {"about": "In Å, with z along the outward normal. The atoms with lines are numbered, and the rest of the species and the slab's nearest atoms follow.", "cell_ang": [[13.158, 0.0, 0.0], [-6.579, 11.395, 0.0], [0.0, 0.0, 22.0]], "atoms": ["B1 0.00 0.00 0.00", "B2 -1.27 0.11 -1.16", "Si3 -1.79 1.62 -3.30", "H -0.22 -0.63 0.98", "H -0.32 -0.77 -1.04", "H 1.03 0.53 -0.23", "H -0.88 0.81 -2.11", "H -0.98 0.87 -0.12", "H -2.38 -0.29 -1.10", "N -3.39 1.69 -3.16", "N -1.14 0.77 -4.64", "N -0.96 3.14 -2.95", "N -0.95 -1.65 -3.16", "N 1.49 1.74 -3.16", "Si -1.66 1.55 -6.11", "Si -4.31 1.76 -4.55", "Si 0.70 3.12 -3.41", "Si -1.77 4.60 -3.41", "Si -0.47 -0.84 -4.58", "N -3.38 1.70 -6.08", "N -0.95 3.14 -6.08", "N -2.91 4.47 -4.66", "Si -1.77 -3.01 -3.42", "N 1.24 -0.66 -4.60"]}, "run_times": ["the ground state of a slab in VASP, in PBEsol and then r²SCAN and then HSE06, with its answer to a field (131 atoms): 1,217 s on 16 vCPUs (AMD EPYC).", "a core hole of a slab in VASP, in PBEsol and then r²SCAN and then HSE06, 3 runs (131 atoms): 538 to 787 s each on 16 vCPUs (AMD EPYC, Intel Xeon)."]}